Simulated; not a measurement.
{"formula": "Bi17W3O34", "space_group": "P1", "property": "refractive index and optical absorption", "method": {"name": "r²SCAN+U by independent particles, moved to HSE06's gap, without excitons, local fields, phonons or spin–orbit coupling", "program": "dft", "known_error": "We have no test on magnets, and in our tests on 54 other crystals with direct gaps over 1.2 eV, it missed the refractive index measured below the gap by 3% on average."}, "notes": ["Those differ slightly, which adds to the error of any difference between the runs, and can by itself fail a check.", "In a magnet one shift for all transitions is crude, and those within an ion's own shell, which colour many such crystals, are missing. With Bi, spin–orbit coupling could lower the edge by anything from almost nothing to about 1.2 eV, and no value from this spectrum is corrected for that. If p, d or f levels of Bi and W form a band edge, spin–orbit coupling mixes them, which can brighten a weak or forbidden transition, though not one that parity forbids, and can shrink the spread between polarisations.", "Spin–orbit coupling, which is left out, may change the gap and this spectrum.", "The onsets share the error of HSE06's gap. In our one test on a magnet of a 4d or 5d metal HSE06's gap was about 2 eV wider than the measured one, and in 44 magnetic insulators of 3d metals it missed by 0.7 eV on average.", "Coordinates of k are in the reciprocal axes of the conventional cell.", "The remaining notes are on the crystal's structure and ground state.", "The gap in r²SCAN+U may be too narrow, but a U on Mo or W can also open a gap in a crystal that is really a metal.", "The magnetic orders were compared without spin–orbit coupling, which is strong on W, and can change which is lowest.", "r²SCAN+U can choose the wrong magnetic order, or give one to a crystal that really has none.", "A U can give moments to a compound with one d electron that really has none, as it does the metal SrVO₃, and VO₂, whose ions really pair."], "caution": "Some of these results are doubtful; see the notes after them.", "values": {"refractive_index_at_long_wavelengths": 2.44, "electronic_permittivity": 5.97, "refractive_index_at_589_nm": 2.62, "refractive_index_at_589_nm_by_polarisation": {"at 17° from a": 2.58, "perpendicular to the ac plane": 2.61, "at 32° from c": 2.67}, "birefringence_at_long_wavelengths": 0.071, "birefringence_at_589_nm": 0.095, "abbe_number": null, "onset_of_direct_absorption_at_1_per_μm_eV": 2.73, "onset_above_band_gap_eV": 1.13, "onset_of_direct_absorption_at_10_per_μm_eV": 3.25, "direct_absorption_at_589_nm_per_μm": 0.72, "efficiency_of_an_ideal_solar_cell_0.5_μm_thick_by_direct_absorption_percent": 13.8}, "structure": {"cell": {"a": 10.341, "b": 10.463, "c": 10.461, "alpha": 108.44, "beta": 105.95, "gamma": 113.5}, "sites": [["Bi", "1a", 0, 0, 0], ["Bi", "1a", 0.0115, 0.3308, 0.8562], ["Bi", "1a", 0.1686, 0.063, 0.6854], ["Bi", "1a", 0.2251, 0.387, 0.5405], ["Bi", "1a", 0.2546, 0.7393, 0.4792], ["Bi", "1a", 0.335, 0.103, 0.3966], ["Bi", "1a", 0.411, 0.8191, 0.1866], ["Bi", "1a", 0.4549, 0.1437, 0.0653], ["Bi", "1a", 0.5175, 0.4861, 0.9263], ["Bi", "1a", 0.5844, 0.848, 0.8497], ["Bi", "1a", 0.6783, 0.5384, 0.6707], ["Bi", "1a", 0.715, 0.9201, 0.5848], ["Bi", "1a", 0.7627, 0.2514, 0.457], ["Bi", "1a", 0.8078, 0.5926, 0.359], ["Bi", "1a", 0.8768, 0.9402, 0.2773], ["Bi", "1a", 0.9031, 0.3014, 0.1601], ["Bi", "1a", 0.9681, 0.6614, 0.083], ["W", "1a", 0.0783, 0.6682, 0.7689], ["W", "1a", 0.3243, 0.4261, 0.2467], ["W", "1a", 0.6215, 0.2153, 0.8178], ["O", "1a", 0.05, 0.9364, 0.2024], ["O", "1a", 0.064, 0.2517, 0.0797], ["O", "1a", 0.1554, 0.8752, 0.8316], ["O", "1a", 0.1778, 0.6722, 0.9479], ["O", "1a", 0.1985, 0.6453, 0.6787], ["O", "1a", 0.2218, 0.5031, 0.3558], ["O", "1a", 0.2881, 0.272, 0.667], ["O", "1a", 0.2765, 0.7947, 0.3016], ["O", "1a", 0.2942, 0.2906, 0.372], ["O", "1a", 0.3264, 0.5337, 0.1437], ["O", "1a", 0.3311, 0.2602, 0.1139], ["O", "1a", 0.4476, 0.0638, 0.6453], ["O", "1a", 0.3851, 0.0226, 0.2101], ["O", "1a", 0.517, 0.276, 0.9359], ["O", "1a", 0.4984, 0.8075, 0.6099], ["O", "1a", 0.5429, 0.6063, 0.7883], ["O", "1a", 0.5255, 0.5514, 0.3845], ["O", "1a", 0.5928, 0.2839, 0.5137], ["O", "1a", 0.6421, 0.4118, 0.8101], ["O", "1a", 0.66, 0.1187, 0.9462], ["O", "1a", 0.6391, 0.9975, 0.4022], ["O", "1a", 0.6779, 0.3311, 0.2518], ["O", "1a", 0.7632, 0.6424, 0.1138], ["O", "1a", 0.7763, 0.8838, 0.7923], ["O", "1a", 0.7586, 0.1486, 0.7271], ["O", "1a", 0.8167, -0.0223, 0.0711], ["O", "1a", 0.8706, 0.3852, 0.9881], ["O", "1a", 0.8921, 0.5881, 0.5779], ["O", "1a", 0.9128, 0.6739, 0.8614], ["O", "1a", 0.9896, 0.1959, 0.4033], ["O", "1a", 1.0184, 0.8951, 0.4581], ["O", "1a", 0.9463, 0.4129, 0.6941], ["O", "1a", 0.9771, 0.568, 0.2991], ["O", "1a", 0.9934, 0.1076, 0.7137]], "relaxed_in": "r²SCAN+U (U = 3 eV on W)", "starting_structure": "a calculated one from the Materials Project"}, "ground_state": {"method": "r²SCAN+U", "program": "dft", "energy_above_hull_meV_per_atom": 49, "magnetic_order": "ferromagnetic", "kind_of_order_is_decided_in_this_method": false}, "notes_on_the_results": {"notes": ["Every transition is moved down by 0.16 eV, which makes the least direct gap 1.66 eV, as in HSE06. The band gap in HSE06 is 1.60 eV, and without a phonon or the flip of a spin nothing is absorbed between the two.", "The transition across r²SCAN+U's least direct gap, at the zone-boundary point k = (0.5, 0, 0), is weak: its Kane energy 2|p|²/m is 0.03 eV, as a mean over polarisations. The first transition at that point whose mean Kane energy is 1 eV or more lies 1.77 eV higher.", "Direct absorption that is under 1 per μm, but can still matter in a thick piece, begins at the least direct gap of 1.66 eV.", "Some polarisation reaches 1 per μm at 1.68 eV, and at 2.84 eV all of them do, a spread of 1.16 eV. The first polarisation lies at 34° from b and the last nearly perpendicular to the ac plane, 47° apart. In between, the strongest absorption falls back to 0.38 per μm, at 2.01 eV.", "Up to 9 eV, the mean ε₂, smoothed by 0.1 eV, has a peak of 7.0 at 4.9 eV.", "Light of 589 nm lies above the direct gap, so the index there is the real part of a complex one, which we haven't tested and which can change fast with the wavelength. The mean index rises by 0.1410 from 656 to 486 nm, for an Abbe number of 11.5, which doesn't count, since the crystal absorbs at or near those wavelengths.", "Sunlight (AM1.5G) offers 25.6 mA/cm² above the band gap of 1.60 eV, of which a film 500 nm thick on a mirror, with no reflection at its front, absorbs 11.7 by direct transitions. With only the radiative loss of a perfect absorber with that gap, a film's efficiency would be 13.8%.", "HSE06 can hold up moments and open a false gap in a compound of a 4d or 5d metal that is really a metal, as many ruthenates and molybdates are.", "The remaining notes are on the crystal's structure and ground state.", "The crystal's relaxation moved far from the starting structure.", "The magnetic order is undecided, since the lowest states are too close to rank with confidence. The spins lie 10.3 Å or more apart and hardly couple, so they would be paramagnetic at all but the lowest temperatures.", "The ground state's band edges weren't searched for again with spin–orbit coupling, so its gap with that may be too wide."]}, "run_times": {"this_property": ["HSE06 single point with band energies (54 atoms, 8 k-points, bands at 4 k-points, spin-polarised): 4.0 min on 32 vCPUs (Intel Xeon).", "PBEsol+U single point (54 atoms, 8 k-points, spin-polarised): 46 s on 4 vCPUs (AMD EPYC 9R45).", "PBEsol+U single point (54 atoms, 8 k-points, spin-polarised): 14 s on 16 vCPUs (AMD EPYC 9R45).", "PBEsol+U search for the lowest filling of the orbitals (54 atoms, 8 k-points, spin-polarised, light settings): 4.1 min on 4 vCPUs (Intel Xeon 6975P-C).", "HSE06 single point with band energies (54 atoms, 8 k-points, bands at 4 k-points, spin-polarised): 41 min on 32 vCPUs (AMD EPYC).", "r²SCAN+U single point with independent-particle optics (54 atoms, 4×4×4 k-mesh, 444 bands, k·p interpolation between the k-points, spin-polarised): 11 min on 16 vCPUs (AMD EPYC).", "r²SCAN+U single point with independent-particle optics (54 atoms, 4×4×4 k-mesh, 1 k-point for the optics, 95 empty bands, spin-polarised): 15 min on 16 vCPUs (AMD EPYC).", "Together these used 31 vCPU-hours."]}}